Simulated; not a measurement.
{"fragment": "N(CH3)2", "formula": "C2H6N", "face": "δ-Ni₂Si(100)", "about": "Part of a network of reactions for the thermal atomic layer deposition of Ni2Si on itself. The slab was cut from the crystal at rev-vdW-DF2's lattice (a = 5.016, b = 3.715, c = 7.040 Å), and is 6.9 Å thick, with its lowest 44% of atoms held and Ni outermost. In rev-vdW-DF2 it had the lowest surface energy, by only 1 to 3%, of 57 endings of 9 low-index faces that aren't polar, each in its smallest cell, at chemical potentials midway between those of the film's equilibria with its two neighbouring solids. In rev-vdW-DF2's tests of this slab with Cl, CO and an adatom, a finer k-mesh than the energies' moved an energy of adsorption by up to 0.007 eV (0.5%), a wider cell (where the site was the same) by 0.009 eV (0.7%), and more held layers by 0.07 eV (5.0%), where the percentages are of those energies' mean size. The film is taken to be this form of the crystal, though it may grow in another, or be amorphous.", "method": "Plane-wave PAW DFT. rev-vdW-DF2 made the structures and vibrations, from starts that learned potentials proposed, and r²SCAN+rVV10, optB88-vdW and RPBE are single points on those structures. optB88-vdW is close kin to rev-vdW-DF2, so their agreement shows little, and RPBE has no dispersion, so it binds large fragments too weakly. A star marks what is adsorbed. Each fragment is alone in its cell on a clean face, where a film that grows is crowded and rough. Energies are electronic, with no zero-point energy unless they say so. The slab is Ni48Si24, with its lowest 32 atoms held, in a cell of 1.05 nm² by 22.5 Å, with a dipole correction. Its k-mesh is 2×2 shifted for structures and 3×3 for energies, which are extrapolated from a Gaussian smearing of 0.2 eV. Each energy had a search for lower electronic states. rev-vdW-DF2's also tested for a magnet, and the other methods have spin only where it found one. Free molecules and solids were relaxed in rev-vdW-DF2 too, in cells and meshes of their own, and each method has one cutoff for them and the slab. Atoms count as bonded within 1.22 times the sum of their covalent radii plus 0.1 Å, and hollows of different stacking aren't told apart. Wavenumbers are with the slab held still, so by the reduced mass the stretch of a bond to one of its atoms is too low, by up to about half where that atom is much the lighter.", "search": "The learned potential PET-MAD relaxed 112 starts, which were made by docking it at random sites. It then tried 64 changes to the lowest. Another learned potential relaxed 144 more starts. DFT relaxed 3 of the proposed structures.", "known_errors": ["Against 9 binding energies of H, O and small molecules on Ru, Rh and Ir, derived from measurements, the mean absolute error was 0.33 eV (29% of the mean size) in rev-vdW-DF2, 0.49 (43%) in r²SCAN+rVV10, 0.33 (29%) in optB88-vdW and 0.29 (25%) in RPBE. In rev-vdW-DF2, all of them were too strong. RPBE's error is mostly that of NH₃ and two alkanes, which it binds too weakly or not at all. In rev-vdW-DF2, 7 differences between them of over 0.2 eV (0.61 on average) were 25% off, and 100% had the right sign. So rev-vdW-DF2 missed our pass mark (0.2 eV and 25%, with differences under 50% off and 85% right in sign). Trends between faces are barely tested. No measured case had a halogen, a precursor or a large ligand, or was on Mo or a compound.", "A random 75 early fragments were searched again, about three times as hard and from another seed. In rev-vdW-DF2 that found a state over 0.1 eV lower (3% of a mean formation energy) in 6 of them, by at most 0.8 eV. The larger ones among them had had about 50 to 65 starts on PET-MAD, where later ones have 112."], "first_starts_that_became_something_else_on_PET-MAD": {"CH3NCH2* + H*": 5}, "formation_energy_eV": {"reaction": "2 CH4(g) + NH3(g) → N(CH3)2* + 2.5 H2(g)", "rev-vdW-DF2": 0.96, "r²SCAN+rVV10": 1.08, "optB88-vdW": 0.89, "RPBE": 2.21, "range": "1.32 eV, 103% of their mean size (0.19 eV without RPBE)", "signs": "agree"}, "in_rev-vdW-DF2": {"bonded": "N to 1 Ni and 1 Si", "bonds_to_the_slab_Å": {"N5–Si(s)": [1.84], "N5–Ni(s)": [2.04]}, "own_bonds_Å": {"C1–H2": 1.1, "C1–H3": 1.1, "C1–H4": 1.1, "C1–N5": 1.48, "N5–C6": 1.47, "C6–H7": 1.1, "C6–H8": 1.1, "C6–H9": 1.1}, "bader_charge_e": -0.62, "bader_charges_e": {"C1": 0.3, "H2": 0.01, "H3": 0.01, "H4": 0.03, "N5": -1.31, "C6": 0.3, "H7": 0.03, "H8": 0.01, "H9": 0.01}, "work_function_eV": {"clean": 4.95, "with_it": 4.42}, "d_band_centre_of_the_bonded_atoms_when_clean_eV": -1.64, "largest_move_of_a_slab_atom_Å": 0.15, "wavenumbers_cm-1": "121 137 155 225 248 284 286 407 503 902 1010 1070 1107 1125 1202 1379 1403 1412 1422 1432 1440 2904 2907 2969 2972 3018 3022", "poses_and_their_eV_above_it_on_the_structures_mesh": [["N to 1 Ni and 1 Si", 0.0], ["N to 1 Ni and 1 Si", 0.02], ["N to 2 Ni", 0.41]], "structure_Å": "C1 0.00 0.00 1.86; H2 0.60 0.62 2.55; H3 -0.64 -0.68 2.44; H4 -0.64 0.65 1.25; N5 0.89 -0.80 1.00; C6 1.73 -1.65 1.86; H7 2.41 -2.26 1.25; H8 1.09 -2.32 2.44; H9 2.32 -1.03 2.55; Si(s) 1.63 -0.02 -0.50; Ni(s) -0.01 -1.75 -0.57"}, "run_times": ["a search for a fragment's poses with the learned potential PET-MAD (81 atoms): 451 s on 16 vCPUs (AMD EPYC).", "relaxations with a learned potential, and not DFT (81 atoms): 19 s on one shared H100.", "rev-vdW-DF2 relaxation of a slab, 4 runs (72 to 81 atoms): 23 to 360 s each on 16 vCPUs (AMD EPYC, Intel Xeon).", "rev-vdW-DF2 single point on a slab, with a search for lower electronic states, 3 runs (72 to 81 atoms): 21 to 212 s each on 16 vCPUs (AMD EPYC).", "r²SCAN+rVV10 single point on a slab, with a search for lower electronic states, 2 runs (72 to 81 atoms): 89 to 192 s each on 16 vCPUs (AMD EPYC, Intel Xeon).", "optB88-vdW single point on a slab, with a search for lower electronic states, 2 runs (72 to 81 atoms): 32 to 120 s each on 16 vCPUs (AMD EPYC, Intel Xeon).", "RPBE single point on a slab, with a search for lower electronic states, 2 runs (72 to 81 atoms): 26 to 38 s each on 16 vCPUs (AMD EPYC).", "rev-vdW-DF2 force constants of an adsorbate by finite differences in the DFT code, 2 runs (81 atoms): 295 to 351 s each on 16 vCPUs (AMD EPYC)."]}